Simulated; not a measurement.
{"formula": "La2Co3CuGe4", "space_group": "P-4m2", "property": "orbital make-up of the electronic states", "method": {"name": "r²SCAN, with Löwdin's projections of the states", "program": "our DFT code", "known_error": "In our tests on 61 crystals, our DFT code and VASP agreed within 0.05 eV on a centre and 1 point on a share nine times in ten, but another choice of orbitals often changes a share by 10 to 60% of itself, and typically moves a centre by 0.1 eV, or by 0.3 for an early metal's d and 0.7 for a metal's p."}, "notes": ["Our DFT code projects the states on free atoms' orbitals, made orthogonal by Löwdin's method, and our own script averages over energy, so counts and shares are approximate.", "A shell's centre is the mean energy of the middle 80% of its filled states, over all its element's atoms, and its marks are the means around their 10% and 90% points. Its count includes its share of the bonds, so a formally empty shell has one too.", "Energies are from the Fermi level, and states are counted down to −12 eV, or −17 for La 5d, Ge 4s and Ge 4p. A shell may have gaps between its marks, so its centre is a mean and needn't be a level. Weight in a distant band can pull a mark far out, and the centre too.", "Densities of states are of both spins, and are converged to about 5%, except beside narrow peaks and in dips. Those at the Fermi level are averaged over about 0.1 eV, so beside a steep edge they take in its tail.", "The rest of the states lies in shells that aren't named, such as most elements' outer s, or in no orbital, as between the atoms. Most metals' empty p shells aren't projected on, so their neighbours' counts and shares take in part of that weight.", "The d shell of La is wide enough to take in part of the neighbours' states, so its weight in the filled states and at the Fermi level can be too high.", "The f shell of La is empty in the free atom, so its count is mixed in from other states, and its weight in the filled states and at the Fermi level depends much on the projection.", "The remaining notes are on the crystal's structure and ground state.", "r²SCAN puts the magnetic metals Cr, Fe and Co too low in energy beside many of their compounds, so one that has been made can seem unstable, most of all where that element is among its competing phases.", "r²SCAN can give a metal moments that are too large, or that the real one lacks, and can choose the wrong order."], "caution": "The crystal's structure or ground state is in some doubt; see the notes after the results.", "structure": {"cell": {"a": 4.162, "c": 10.164}, "sites": [["La", "2g", 0, 0.5, 0.2452], ["Co", "1a", 0, 0, 0], ["Co", "1b", 0.5, 0.5, 0], ["Co", "1c", 0.5, 0.5, 0.5], ["Cu", "1d", 0, 0, 0.5], ["Ge", "2g", 0, 0.5, 0.6223], ["Ge", "2g", 0, 0.5, 0.8885]], "relaxed_in": "r²SCAN", "starting_structure": "a calculated one, made by putting other elements into a structure from the Materials Project or the Crystallography Open Database and relaxing it with the learned potential PET-OMat"}, "values": {"filled_shells": {"La 5d": {"electrons_per_atom": 2.3, "centre_eV": -2.69, "lower_mark_eV": -8.4, "upper_mark_eV": -0.4}, "La 4f": {"electrons_per_atom": 0.2, "centre_eV": -1.88, "lower_mark_eV": -5.4, "upper_mark_eV": -0.2}, "Co 3d": {"electrons_per_atom": 7.8, "centre_eV": -2.09, "lower_mark_eV": -3.7, "upper_mark_eV": -0.7}, "Cu 3d": {"electrons_per_atom": 9.7, "centre_eV": -3.58, "lower_mark_eV": -4.4, "upper_mark_eV": -2.4}, "Ge 4s": {"electrons_per_atom": 1.4, "centre_eV": -9.05, "lower_mark_eV": -10.3, "upper_mark_eV": -4.8}, "Ge 4p": {"electrons_per_atom": 3.1, "centre_eV": -3.19, "lower_mark_eV": -6.1, "upper_mark_eV": -1.0}}, "states_at_the_fermi_level_per_eV_per_atom": 0.49, "mean_states_per_eV_per_atom_in_ranges_from_the_fermi_level": {"−1.5 to 0 eV": 0.9, "−0.3 to 0 eV": 0.59, "0 to 0.3 eV": 0.47, "0 to 1.5 eV": 0.49}, "shares_at_the_fermi_level_percent": {"Co 3d": 48, "Ge 4p": 19, "La 5d": 19, "La 4f": 3, "Ge 4s": 2, "Cu 3d": 2, "the rest": 6}, "states_at_the_fermi_level_per_eV_per_atom_of_its_element": {"La 5d": 0.47, "La 4f": 0.076, "Co 3d": 0.78, "Cu 3d": 0.11, "Ge 4s": 0.027, "Ge 4p": 0.23}}, "ground_state": {"method": "r²SCAN", "program": "our DFT code", "energy_above_hull_meV_per_atom": 11, "magnetic_order": "antiferromagnetic"}, "notes_on_the_results": {"notes": ["Within 1.5 eV of the Fermi level the density of states, per eV and atom and averaged over about 0.1 eV, is highest (1.48) at −1.35 eV. It stays above half of that from −2.08 to −0.78 eV, which reaches beyond those 1.5 eV. Within 1.5 eV of the Fermi level it is lowest (0.36) at +0.95 eV.", "The remaining notes are on the crystal's structure and ground state.", "In its magnetic order, a distortion strains the crystal by up to 0.6%, which is averaged out in the structure that is given."]}, "run_times": {"this_property": ["Our DFT code, r²SCAN single point with density of states (20 atoms, 144 k-points, 847-point k-mesh for the density of states, spin-polarised): 5.2 min on 16 vCPUs (AMD EPYC)."]}}